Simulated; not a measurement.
{"formula": "C10H8IN3NiO", "space_group": "C2/m", "property": "relaxed structure and formation energy", "method": {"name": "r²SCAN+rVV10", "program": "dft", "known_error": "On molecular and organic crystals with hydrogen in our tests, none with a Hubbard U, it put 14 formation energies 0.1 eV per atom below their measured enthalpies, and made volumes 5% too small, on average. Its competing phases and elements may have used any of our builds. Put on one zero, their energies agreed within 0.13 meV per atom in nine of ten, but about one magnetic run in fifty ended in another state."}, "notes": ["The values with spin–orbit coupling rest on a further run, with no atom moved. All the others leave it out.", "The hull is built from a list of measured and predicted phases of these elements, in the same method. Most of those were relaxed by a learned potential and then loosely by DFT, which in a few left the potential's cell as it was.", "In our tests the cohesive energies of 22 transition metals missed by 0.4 eV per atom on average, and a compound carries its elements' errors in proportion.", "The formation energy leaves out zero-point energy, which matters with so much hydrogen.", "The cohesive energy is relative to free atoms, and not to free molecules.", "An organic compound can lie far above the hull and still keep, since its bonds change only over high barriers.", "The groups are judged by their atoms' distances, and leave out bonds to metals.", "A label such as C1 counts that element's sites, in the structure's order.", "Our list of phases has no other structure of this formula, so none was compared."], "caution": "Some of these results are doubtful; see the notes after them.", "structure": {"cell": {"a": 13.685, "b": 11.926, "c": 7.497, "beta": 112.6}, "sites": [["Ni", "4i", 0.1923, 0, 0.028], ["C", "8j", 0.0048, 0.0613, 0.2563], ["C", "8j", 0.0128, 0.2898, 0.7697], ["C", "8j", 0.0787, 0.2426, 0.3651], ["C", "8j", 0.0876, 0.127, 0.3784], ["C", "8j", 0.0921, 0.2196, 0.8862], ["O", "4i", 0.3545, 0, 0.3881], ["N", "4i", 0.2773, 0, 0.2482], ["N", "8j", 0.0841, 0.1076, 0.8745], ["H", "8j", 0.0226, 0.3797, 0.7884], ["H", "8j", 0.142, 0.2957, 0.458], ["H", "8j", 0.1574, 0.088, 0.4842], ["H", "8j", 0.1637, 0.2535, 0.995], ["I", "4i", 0.3141, 0, 0.8365]], "relaxed_in": "r²SCAN+rVV10", "before_relaxation": {"source": "a measured one from the Crystallography Open Database", "space_group": "C2/m", "cell": {"a": 13.979, "b": 11.861, "c": 7.728, "beta": 112.75}, "sites": [["Ni", "4i", 0.1932, 0, 0.0244], ["C", "8j", 0.0032, 0.0623, 0.2547], ["C", "8j", 0.0117, 0.2924, 0.772], ["C", "8j", 0.0764, 0.2442, 0.3607], ["C", "8j", 0.0843, 0.1274, 0.3751], ["C", "8j", 0.0896, 0.2221, 0.8861], ["O", "4i", 0.3474, 0, 0.3853], ["N", "4i", 0.2758, 0, 0.2458], ["N", "8j", 0.0836, 0.1092, 0.8741], ["H", "8j", 0.0186, 0.372, 0.7844], ["H", "8j", 0.131, 0.2906, 0.4411], ["H", "8j", 0.1441, 0.0928, 0.4655], ["H", "8j", 0.1501, 0.2552, 0.9769], ["I", "4i", 0.3082, 0, 0.8282]]}}, "values": {"formation_energy_eV_per_atom": -0.037, "energy_above_hull_meV_per_atom": 279, "cohesive_energy_eV_per_atom": 5.01, "band_gap_eV": 1.85, "gap_is_direct": false, "least_direct_gap_eV": 1.94, "density_g_per_cm3": 2.19, "volume_Å3_per_atom": 11.77, "magnetic_order": "none", "formation_energy_with_spin_orbit_eV_per_atom": -0.036, "band_gap_with_spin_orbit_eV": 1.81, "least_direct_gap_with_spin_orbit_eV": 1.88, "covalent_groups_of_non_metals_per_formula_unit": {"C10H8N2": 1, "NO": 1}, "dimensions_of_bonding": 0, "is_polar": false, "nearest_neighbours_Å": {"C–H": 1.08, "O–N": 1.17, "C–N": 1.34, "Ni–N": 1.61, "Ni–I": 2.58}, "neighbours": {"Ni": "3 N (1 at 1.61 and 2 at 1.96 Å) and 1 I at 2.58 Å [NiN₃I, with angles of 82, 100, 102 and 133°]", "C1": "1 N at 1.35 Å and 2 C at 1.39 and 1.46 Å", "C2, C3 and C4": "1 H at 1.08 Å and 2 C at 1.38 to 1.39 Å (C–C–C 119°)", "C5": "1 H at 1.08 Å, 1 N at 1.34 Å and 1 C at 1.38 Å (N–C–C 122°)", "O": "1 N at 1.17 Å", "N1": "1 O at 1.17 Å and 1 Ni at 1.61 Å (O–N–Ni 165°)", "N2": "2 C at 1.34 and 1.35 Å (119° apart) and 1 Ni at 1.96 Å", "H1, H2, H3 and H4": "1 C at 1.08 Å", "I": "1 Ni at 2.58 Å"}, "shortest_distances_of_other_pairs_Å": {"Ni–O": 2.76, "Ni–C": 2.82}, "lowest_mixture_of_other_formulas": [{"formula": "C", "share_of_atoms": 0.375}, {"formula": "NH4I", "space_group": "P4/nmm", "share_of_atoms": 0.25, "formation_energy_eV_per_atom": -0.499, "structure_is_from": "the Materials Project"}, {"formula": "NH4CH2O2N", "space_group": "Ibam", "share_of_atoms": 0.229, "formation_energy_eV_per_atom": -0.731, "structure_is_from": "the Materials Project"}, {"formula": "C3H6N6", "space_group": "P2_1/c", "share_of_atoms": 0.104, "formation_energy_eV_per_atom": -0.23}, {"formula": "Ni", "share_of_atoms": 0.042}], "energy_above_that_mixture_meV_per_atom": 279}, "measured": ["Measured at 100 K: a = 13.979 Å, b = 11.861 Å, c = 7.728 Å and β = 112.75° (Journal of the American Chemical Society, 2012; COD 4118103). The relaxed volume is 4.4% smaller. In the measured cell, the relaxed fractional coordinates put every atom but H within 0.10 Å of its measured place, and every H within 0.20 Å. A measured place of H is often rough, above all where it was found with X-rays, which hardly see H and put it too near the atom that it is bonded to.", "Measured: volume 12.31 Å³/atom (100 K, diffraction)."], "notes_on_the_results": {"notes": ["DFT reaches this structure both by itself and after a learned potential has taken the relaxation's first steps. No distortion of lower symmetry was looked for, except any that an order of spins or orbitals brings, so the crystal may be unstable against one.", "The strongest bonds, judged by their lengths, form separate NiC₁₀ON₃H₈I groups, and the shortest contact between those is H–H at 2.34 Å. Between atoms other than H it is C–N at 3.45 Å.", "The formation energy is relative to ferromagnetic fcc Ni, graphite, O₂ molecules, N₂ molecules, H₂ molecules and solid I₂.", "No moments survive from a start with parallel spins.", "The band gap is indirect, from the zone-boundary point k = (0, 0, 0.5) to Γ. The least direct gap lies at a point near k = (0.22, 0.06, 0.1). Here k is in the reciprocal axes of the conventional cell.", "In our tests on crystals of molecules, so narrow a gap in r²SCAN+rVV10 was typically 40 to 50% narrower than HSE06's."]}, "run_times": {"relaxation_and_ground_state": ["The learned potential PET-OMat, first guess at the structure, which DFT may not use (48 atoms): 36 s on 4 vCPUs (AMD EPYC).", "r²SCAN+rVV10 single point, 3 runs (48 atoms): from 12 s (12 k-points) to 30 s (18 k-points, spin-polarised) on 16 vCPUs (Intel Xeon), summing to 61 s.", "r²SCAN+rVV10 relaxation, 6 runs (48 atoms): from 9 s (18 k-points, 2 steps) to 2.5 min (18 k-points, spin-polarised, 16 steps) on 16 vCPUs, summing to 5.6 min.", "r²SCAN+rVV10 single point with band energies, 3 runs (48 atoms, 18 k-points): from 24 s (bands at 40 k-points) to 36 s (bands at 66 k-points) on 16 vCPUs (Intel Xeon), summing to 86 s.", "r²SCAN+rVV10+SOC single point with band energies (48 atoms, 12 k-points, bands at 12 k-points): 32 s on 16 vCPUs (Intel Xeon).", "Together these used 2.3 vCPU-hours."]}}